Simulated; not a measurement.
{"formula": "Ba4Cu3In", "space_group": "Pmm2", "property": "electric field gradients and quadrupole couplings", "method": {"name": "r²SCAN", "program": "dft", "known_error": "In our tests on 74 crystals, 83 quadrupole couplings of various elements lay typically 10% from the measured ones, and within 25% four times in five, though small ones can be far off."}, "notes": ["The gradients are for atoms at rest. Vzz is the tensor's principal value of largest size. A coupling is the size of eQVzz/h, for the isotope's tabulated quadrupole moment Q (Stone, IAEA, INDC(NDS)-0833, 2021). A site's number counts its element's sites in the structure's order.", "Spin–orbit coupling is left out, which can move the gradients at and beside In. In our tests it moved some heavy elements' by next to nothing, and Bi's in Bi₂Se₃ by over half."], "caution": "Some of these results are doubtful; see the notes after them.", "structure": {"cell": {"a": 5.022, "b": 4.715, "c": 11.584}, "sites": [["Ba", "1a", 0, 0, 0], ["Ba", "1b", 0, 0.5, 0.3023], ["Ba", "1c", 0.5, 0, 0.4998], ["Ba", "1d", 0.5, 0.5, 0.7773], ["Cu", "1a", 0, 0, 0.6773], ["Cu", "1b", 0, 0.5, 0.5999], ["Cu", "1c", 0.5, 0, 0.2024], ["In", "1d", 0.5, 0.5, 0.0961]], "relaxed_in": "r²SCAN", "starting_structure": "a guess, made by putting other elements into a known structure and scaling its cell"}, "values": {"sites": {"Ba1": {"Vzz_1e21_V_per_m2": 7.12, "asymmetry": 0.6, "isotope": "137Ba", "quadrupole_coupling_size_MHz": 40.6, "highest_NQR_line_MHz": 21.5}, "Ba2": {"Vzz_1e21_V_per_m2": 7.35, "asymmetry": 0.74, "isotope": "137Ba", "quadrupole_coupling_size_MHz": 41.9, "highest_NQR_line_MHz": 22.8}, "Ba3": {"Vzz_1e21_V_per_m2": -4.52, "asymmetry": 0.16, "isotope": "137Ba", "quadrupole_coupling_size_MHz": 25.8, "highest_NQR_line_MHz": 13.0}, "Ba4": {"Vzz_1e21_V_per_m2": -3.38, "asymmetry": 0.8, "isotope": "137Ba", "quadrupole_coupling_size_MHz": 19.3, "highest_NQR_line_MHz": 10.6}, "Cu1": {"Vzz_1e21_V_per_m2": -3.86, "asymmetry": 0.8, "Vzz_axis": "along b", "isotope": "63Cu", "quadrupole_coupling_size_MHz": 20.5, "highest_NQR_line_MHz": 11.3}, "Cu2": {"Vzz_1e21_V_per_m2": -4.19, "asymmetry": 0.29, "Vzz_axis": "along b", "isotope": "63Cu", "quadrupole_coupling_size_MHz": 22.3, "highest_NQR_line_MHz": 11.3}, "Cu3": {"Vzz_1e21_V_per_m2": -4.99, "asymmetry": 0.11, "Vzz_axis": "along b", "isotope": "63Cu", "quadrupole_coupling_size_MHz": 26.5, "highest_NQR_line_MHz": 13.3}, "In": {"Vzz_1e21_V_per_m2": 4.91, "asymmetry": 0.51, "isotope": "115In", "quadrupole_coupling_size_MHz": 91.6, "highest_NQR_line_MHz": 14.9}}}, "ground_state": {"method": "r²SCAN", "program": "dft", "energy_above_hull_meV_per_atom": 101, "magnetic_order": "none"}, "notes_on_the_results": {"notes": ["By Löwdin's projections, Cu1's d orbitals hold 9.79 electrons, and dxy + dx²−y² − (dxz + dyz)/2 − dz² is +0.01, with z along the axis of Vzz; Cu2's d orbitals hold 9.79 electrons, and dxy + dx²−y² − (dxz + dyz)/2 − dz² is +0.01, with z along the axis of Vzz; Cu3's d orbitals hold 9.77 electrons, and dxy + dx²−y² − (dxz + dyz)/2 − dz² is +0.03, with z along the axis of Vzz. These counts move charge from anions to cations, so they compare only between sites with like neighbours, and to about 0.03 electron. A positive imbalance makes Vzz more positive, but uneven p orbitals, which aren't counted, often outweigh it.", "At Ba1, Ba2, Ba3, Ba4 and In, a coarser mesh of k-points may change the gradient by up to a quarter, or by 0.04 × 10²¹ V/m² where it is small.", "The remaining notes are on the crystal's structure and ground state.", "The crystal's relaxation moved far from the starting structure."]}, "run_times": {"this_property": ["r²SCAN single point with electric field gradients, 2 runs (8 atoms): 32 s (720 k-points) and 44 s (1,430 k-points) on 16 vCPUs (AMD EPYC).", "r²SCAN single point (8 atoms, 336 k-points): 65 s on 4 vCPUs (AMD EPYC).", "Together these used 25 vCPU-minutes."]}}